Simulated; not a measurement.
{"formula": "Rb2WCl6", "space_group": "C2/m", "property": "Bader charges", "method": {"name": "r²SCAN+U+rVV10 (U = 3 eV on W), with Bader's analysis of the density", "program": "our DFT code", "known_error": "In our tests on over 100 crystals, our DFT code's and VASP's mean charges of an element differed by 0.01 e in the median, and by about 0.3 e at most, in perchlorates, where our DFT code's match a calculation with all the electrons."}, "notes": ["A Bader charge is not an oxidation state: in a salt it's usually smaller, and in an alloy it also counts how the atoms share the space.", "Our own script averages the atoms' charges, and gives any maximum of the density on a bond between two like atoms of a non-metal or metalloid to those atoms.", "The values leave out spin–orbit coupling.", "The remaining notes are on the crystal's structure and ground state.", "The magnetic orders were compared without spin–orbit coupling, which is strong on W, and can change which is lowest.", "r²SCAN+U+rVV10 can choose the wrong magnetic order, or give one to a crystal that really has none.", "With a U, an order of the d orbitals can distort a crystal far more than it really does."], "caution": "The crystal's structure or ground state is in some doubt; see the notes after the results.", "values": {"mean_charges_e": {"Rb": 0.88, "W": 2.13, "Cl": -0.65}, "mean_basin_volumes_Å3": {"Rb": 26.9, "W": 12.8, "Cl": 29.6}}, "structure": {"cell": {"a": 12.179, "b": 6.978, "c": 6.996, "beta": 124.64}, "sites": [["Rb", "4i", 0.2501, 0, 0.7505], ["W", "2a", 0, 0, 0], ["Cl", "4i", 0.2401, 0, 0.2405], ["Cl", "8j", 0.0001, 0.242, 0.2423]], "relaxed_in": "r²SCAN+U+rVV10 (U = 3 eV on W)", "starting_structure": "a measured one from the Crystallography Open Database"}, "ground_state": {"method": "r²SCAN+U+rVV10", "program": "our DFT code", "energy_above_hull_meV_per_atom": 0, "magnetic_order": "antiferromagnetic"}, "notes_on_the_results": {"notes": ["The remaining notes are on the crystal's structure and ground state.", "The crystal's structure is within 0.1 Å of space group Fm-3m.", "The crystal's relaxation began in space group Fm-3m with 9 atoms in the primitive cell, and didn't keep that symmetry.", "The spins lie 7.0 Å or more apart and hardly couple, so they would be paramagnetic at all but the lowest temperatures.", "The gap in r²SCAN+U+rVV10 may be too narrow, but a U on Mo or W can also open a gap in a crystal that is really a metal."]}, "run_times": {"this_property": ["Our DFT code, r²SCAN+U+rVV10 single point with Bader charges (18 atoms, 108 k-points, spin-polarised): 33 s on 16 vCPUs (AMD EPYC)."]}}